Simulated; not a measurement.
{"material": "amorphous SiO₂/largely crystalline HfO₂ with an oxide layer of 50% Al and 50% Eu", "family": "dipole layers between amorphous silica and largely crystalline hafnia", "design": {"dopant": "Eu", "codopant": "Al", "share": 50}, "added_cations_1e14_per_cm2": {"Al": 3.63, "Eu": 3.63}, "method": "Learned potentials made this structure. NEP89 quenched the two films, and PET-MAD relaxed them, and then, with every mass set to 25 u, melted the middle of the stack at 5000 K, held it at 3200 K for 4.5 ps, cooled it to 1400 K in 9 ps and then to 100 K, and relaxed it. r²SCAN in VASP at 420 eV (PAW, Γ point, dipole correction) then relaxed it for up to 12 steps, towards 0.12 eV/Å. Atoms tagged 0 stayed where the potentials put them, and those tagged 2 moved as one body. A threshold shift is the vacuum step of a blank, which is the same stack with a layer of HfO₂, less this stack's. The learned potential is poor for open 4f shells, so it melted Y in place of Eu, and only the DFT relaxation tells the two apart. There Eu is trivalent, with its 4f electrons held in the core, so their levels are left out of the gap. Our DFT code has no PAW file of Eu, Gd or Yb with 4f in the core, so VASP calculated these cells. The undoped ones are our DFT code's.", "check_against_measurements": "This method missed its check: for six elements, differences between mean shifts were 0.32 V off, where 0.25 was allowed and predicting no change gives 0.44. That supports a large change's direction, and not its size. The other quantities are unchecked. Measured with Al alone, in other stacks: +40 mV for each 10¹⁴/cm² (Suarez-Segovia et al., IEEE Electron Device Letters), and +0.12 V for 0.56 nm of its oxide (Zheng et al., IEEE Transactions on Electron Devices, 2022). No measured shift was compared for Eu.", "limits": "There is no silicon channel, gate metal or fixed charge, and the layer was put at the interface by hand. The potentials have no explicit long-range electrostatics. PET-MAD's energies favour large dipoles more than r²SCAN's do, so it probably exaggerates differences between layers. The slab's free faces can set its gap. The melt's height is fixed by an assumed volume for each oxide, which the added thickness mostly repeats.", "note": "This is one small glass. Its step scatters from glass to glass by 0.6 to 1.2 V, depending on the layer, so only the mean of many is a prediction. A state's shares are of its weight inside VASP's PAW spheres, and another division would give other shares.", "zero_of_the_shifts": "The blank only adds HfO₂ to HfO₂, which should shift nothing, yet its vacuum step lies 0.26 ± 0.05 V from that of the stack with no layer, for an unknown cause. So the zero of these shifts is unsure by about that much, and those from the blank were mostly more negative than the measured ones. This layer's mean shift is negative from the blank and positive from the stack with no layer, so the calculation doesn't show which way it moves a threshold.", "threshold_shift_of_all_cells_V": {"mean": -0.202, "standard_error": 0.072, "cells": 128, "mean_from_the_stack_with_no_layer": 0.062}, "r2SCAN": {"vacuum_step_hafnia_less_silica_eV": -2.425, "slab_gap_eV": 3.112, "highest_filled_state_shares": {"O": 0.93, "Si": 0.01, "Hf": 0.0, "Al": 0.0, "Eu": 0.06}, "lowest_empty_state_shares": {"O": 0.15, "Si": 0.0, "Hf": 0.85, "Al": 0.0, "Eu": 0.0}, "threshold_shift_V": 0.802, "largest_force_left_eV_per_angstrom": 0.076, "dopants": {"Al": {"effective_coordination_number": 4.07, "oxygen_bond_angstrom": 1.786, "share_of_its_oxygens_on_Si": 0.08, "share_of_its_oxygens_on_Hf": 0.77}, "Eu": {"effective_coordination_number": 5.0, "oxygen_bond_angstrom": 2.295, "share_of_its_oxygens_on_Si": 0.52, "share_of_its_oxygens_on_Hf": 0.52}}, "Si_O_Si_bridges": 41, "oxygens_on_one_Si": 14, "O_O_bonds": 0}, "structure_from_the_learned_potentials": {"cell_angstrom": [10.5, 10.5, 29.0], "elements": "O Si O Si O O O Si Si Si Si O O O O O O O Si O O O O O O O O Si Si O O O Si Si Si Si O O O O O Si O Si Si O O Si O O O Si Si Si O O Si O O O O O O O O O O Si Si O O Si O O O O Hf O Hf O Hf O O O O O O O Hf O O O O Hf O Hf Hf Hf Hf Hf O O O O O O O O Hf Hf O O O O O O O O Hf Hf O O Hf O Hf O O Hf O Hf O Hf O O Hf O Hf O Hf Hf O Hf O O Al O Al O O O Eu O Eu O O O O O O O Eu Al Al Eu", "tags": "11100011011101111000110011011101001011001111000111100000000100000100000112211211111112122112122122112222121111211122211212222222211211212212112211111111111111111111", "positions_angstrom": [[7.733, 2.464, 13.31], [4.936, 6.11, 13.498], [8.012, 2.006, 10.518], [8.991, 2.382, 6.446], [5.299, 9.043, 7.345], [9.316, 6.219, 5.36], [3.608, 1.341, 14.822], [6.252, 9.93, 11.986], [4.609, 7.704, 7.928], [1.835, 5.125, 11.428], [5.072, 2.036, 10.632], [2.088, 10.235, 10.557], [9.418, 9.768, 7.707], [10.096, 9.242, 12.536], [6.916, 5.692, 9.781], [7.993, 7.888, 17.935], [4.392, 5.081, 9.616], [3.86, 3.095, 8.233], [1.38, 1.75, 6.805], [6.755, 5.609, 5.352], [2.58, 4.397, 12.658], [4.854, 7.568, 9.568], [10.026, 8.776, 5.359], [5.055, 3.831, 6.093], [5.817, 2.96, 11.808], [6.464, 0.077, 13.478], [8.08, 2.36, 7.8], [5.42, 6.127, 10.256], [9.376, 5.463, 11.443], [8.926, 6.975, 11.818], [10.437, 7.407, 7.558], [5.602, 0.543, 11.023], [5.292, 5.45, 6.026], [2.692, 6.386, 6.377], [2.656, 0.855, 9.584], [8.342, 5.941, 8.986], [5.316, 6.084, 11.877], [9.577, 5.414, 9.82], [0.071, 2.704, 6.718], [8.96, 0.892, 5.741], [2.002, 4.373, 9.943], [3.004, 10.373, 15.066], [0.275, 4.972, 12.004], [9.137, 8.557, 11.461], [9.948, 10.167, 6.209], [8.339, 5.241, 7.545], [8.464, 3.611, 5.527], [7.256, 1.749, 9.039], [7.642, 9.267, 11.428], [3.47, 1.996, 10.548], [2.201, 9.84, 13.715], [4.161, 2.634, 6.711], [5.199, 0.071, 7.86], [8.218, 5.172, 5.926], [0.951, 0.298, 6.207], [2.693, 2.35, 6.039], [10.4, 7.28, 5.927], [2.547, 5.174, 7.47], [3.906, 0.121, 8.838], [10.012, 8.731, 10.074], [8.208, 7.57, 8.826], [5.4, 6.366, 7.393], [3.919, 6.022, 5.343], [6.625, 0.3, 8.568], [1.715, 1.569, 8.368], [5.887, 2.558, 9.334], [4.995, 1.237, 6.734], [9.597, 8.398, 8.557], [3.162, 4.442, 8.798], [3.12, 7.67, 7.271], [1.366, 6.71, 5.525], [7.539, 2.952, 11.801], [8.034, 4.672, 17.836], [1.895, 9.728, 23.653], [1.896, 6.231, 23.657], [5.104, 6.213, 19.855], [9.32, 7.908, 19.449], [1.893, 2.728, 23.654], [7.08, 2.899, 17.501], [0.23, 6.232, 19.926], [9.64, 1.002, 19.553], [0.304, 9.592, 19.926], [0.281, 2.86, 19.989], [0.089, 4.61, 17.983], [2.421, 7.678, 18.869], [4.3, 4.481, 21.644], [1.793, 6.337, 16.579], [9.55, 4.486, 21.643], [3.046, 7.979, 23.229], [5.572, 9.694, 20.011], [8.366, 2.51, 19.111], [9.553, 7.978, 21.644], [6.076, 6.971, 14.307], [3.042, 0.979, 23.226], [6.821, 0.981, 21.84], [9.249, 4.55, 19.506], [0.46, 9.729, 22.124], [5.711, 6.23, 22.128], [1.485, 9.522, 18.143], [4.203, 8.152, 19.518], [9.546, 0.985, 21.641], [1.575, 4.481, 21.839], [9.586, 9.733, 23.592], [9.584, 2.733, 23.594], [10.193, 5.492, 15.296], [9.588, 6.23, 23.599], [5.349, 8.112, 17.909], [5.484, 4.224, 17.829], [0.186, 9.824, 14.3], [4.304, 4.282, 19.454], [6.825, 4.482, 21.838], [8.14, 6.238, 19.871], [0.652, 1.005, 18.202], [1.795, 10.121, 16.191], [4.296, 0.98, 21.644], [7.147, 6.23, 23.657], [4.337, 9.731, 23.601], [1.354, 3.335, 16.245], [1.497, 2.97, 18.206], [8.292, 0.981, 23.225], [9.5, 0.752, 14.698], [4.337, 6.228, 23.597], [8.296, 7.98, 23.228], [1.58, 7.98, 21.838], [3.042, 4.478, 23.228], [7.144, 2.732, 23.655], [6.827, 7.979, 21.84], [5.707, 2.732, 22.127], [7.146, 9.729, 23.654], [4.634, 1.005, 19.488], [8.903, 2.921, 16.213], [5.708, 9.729, 22.128], [5.53, 2.755, 20.093], [3.226, 10.056, 18.979], [0.457, 2.731, 22.124], [0.141, 7.772, 17.844], [8.294, 4.481, 23.227], [1.571, 0.98, 21.837], [6.81, 9.554, 17.89], [0.459, 6.231, 22.128], [3.308, 2.41, 18.845], [5.84, 8.925, 14.578], [4.302, 7.986, 21.646], [4.334, 2.73, 23.596], [8.271, 1.911, 14.884], [7.036, 9.568, 15.99], [1.421, 6.226, 18.39], [6.065, 1.036, 18.088], [8.192, 4.413, 11.79], [4.18, 9.346, 15.462], [5.276, 2.45, 14.06], [4.787, 4.627, 14.261], [2.452, 5.059, 14.69], [2.124, 6.708, 11.231], [10.149, 8.295, 15.249], [8.382, 9.991, 19.183], [6.653, 2.13, 15.682], [2.486, 4.812, 18.844], [5.081, 8.867, 12.392], [3.49, 6.826, 13.754], [6.638, 6.241, 18.143], [10.2, 4.089, 16.265], [0.196, 6.954, 16.114], [2.859, 8.582, 11.865]]}, "structure_after_r2SCAN": {"cell_angstrom": [10.5, 10.5, 29.0], "elements": "O Si O Si O O O Si Si Si Si O O O O O O O Si O O O O O O O O Si Si O O O Si Si Si Si O O O O O Si O Si Si O O Si O O O Si Si Si O O Si O O O O O O O O O O Si Si O O Si O O O O Hf O Hf O Hf O O O O O O O Hf O O O O Hf O Hf Hf Hf Hf Hf O O O O O O O O Hf Hf O O O O O O O O Hf Hf O O Hf O Hf O O Hf O Hf O Hf O O Hf O Hf O Hf Hf O Hf O O Al O Al O O O Eu O Eu O O O O O O O Eu Al Al Eu", "tags": "11100011011101111000110011011101001011001111000111100000000100000100000112211211111112122112122122112222121111211122211212222222211211212212112211111111111111111111", "positions_angstrom": [[8.015, 2.4, 13.221], [5.143, 6.107, 13.465], [8.084, 1.995, 10.465], [8.991, 2.382, 6.446], [5.299, 9.043, 7.345], [9.316, 6.219, 5.36], [3.814, 1.299, 14.829], [6.395, 9.963, 11.958], [4.609, 7.704, 7.928], [1.875, 5.1, 11.376], [5.118, 2.039, 10.654], [2.116, 10.26, 10.566], [9.418, 9.768, 7.707], [10.203, 9.255, 12.522], [6.919, 5.656, 9.742], [8.537, 7.904, 17.806], [4.376, 5.079, 9.641], [3.86, 3.095, 8.233], [1.38, 1.75, 6.805], [6.755, 5.609, 5.352], [2.686, 4.341, 12.534], [4.846, 7.564, 9.58], [10.026, 8.776, 5.359], [5.055, 3.831, 6.093], [5.954, 2.922, 11.818], [6.615, 0.123, 13.445], [8.08, 2.36, 7.8], [5.447, 6.106, 10.23], [9.433, 5.494, 11.441], [8.98, 7.007, 11.832], [10.437, 7.407, 7.558], [5.618, 0.526, 11.032], [5.292, 5.45, 6.026], [2.692, 6.386, 6.377], [2.668, 0.883, 9.588], [8.342, 5.941, 8.986], [5.443, 6.081, 11.842], [9.601, 5.459, 9.818], [0.071, 2.704, 6.718], [8.96, 0.892, 5.741], [1.973, 4.344, 9.9], [3.27, 10.299, 14.993], [0.33, 4.988, 11.998], [9.243, 8.579, 11.447], [9.948, 10.167, 6.209], [8.339, 5.241, 7.545], [8.464, 3.611, 5.527], [7.272, 1.741, 9.025], [7.787, 9.35, 11.374], [3.518, 2.008, 10.554], [2.451, 9.803, 13.644], [4.161, 2.634, 6.711], [5.199, 0.071, 7.86], [8.218, 5.172, 5.926], [0.951, 0.298, 6.207], [2.693, 2.35, 6.039], [10.4, 7.28, 5.927], [2.547, 5.174, 7.47], [3.906, 0.121, 8.838], [10.088, 8.704, 10.051], [8.208, 7.57, 8.826], [5.4, 6.366, 7.393], [3.919, 6.022, 5.343], [6.625, 0.3, 8.568], [1.715, 1.569, 8.368], [5.913, 2.562, 9.346], [4.995, 1.237, 6.734], [9.597, 8.398, 8.557], [3.162, 4.442, 8.798], [3.12, 7.67, 7.271], [1.366, 6.71, 5.525], [7.674, 2.941, 11.757], [8.572, 4.608, 17.758], [2.464, 9.712, 23.525], [2.465, 6.215, 23.529], [5.642, 6.198, 19.717], [9.842, 7.919, 19.342], [2.462, 2.712, 23.526], [7.58, 2.858, 17.438], [0.784, 6.218, 19.818], [10.195, 0.989, 19.444], [0.855, 9.593, 19.852], [0.844, 2.836, 19.898], [0.594, 4.546, 17.918], [2.961, 7.672, 18.812], [4.869, 4.465, 21.516], [2.251, 6.346, 16.552], [10.119, 4.47, 21.514], [3.615, 7.963, 23.101], [6.129, 9.682, 19.905], [8.928, 2.483, 19.025], [10.122, 7.962, 21.516], [6.314, 6.931, 14.276], [3.611, 0.963, 23.098], [7.39, 0.965, 21.712], [9.774, 4.527, 19.414], [1.029, 9.713, 21.996], [6.28, 6.214, 22.0], [2.014, 9.499, 18.091], [4.755, 8.154, 19.4], [10.116, 0.969, 21.513], [2.144, 4.465, 21.711], [10.155, 9.717, 23.464], [10.153, 2.717, 23.465], [10.683, 5.452, 15.283], [10.157, 6.214, 23.471], [5.866, 8.148, 17.787], [5.993, 4.168, 17.715], [0.45, 9.764, 14.224], [4.841, 4.255, 19.336], [7.394, 4.466, 21.71], [8.697, 6.238, 19.729], [1.229, 0.995, 18.146], [2.108, 10.005, 16.139], [4.865, 0.964, 21.515], [7.716, 6.214, 23.528], [4.906, 9.715, 23.473], [1.768, 3.26, 16.184], [2.031, 2.954, 18.125], [8.861, 0.965, 23.097], [9.8, 0.688, 14.714], [4.906, 6.212, 23.469], [8.865, 7.964, 23.1], [2.149, 7.964, 21.71], [3.612, 4.462, 23.1], [7.713, 2.716, 23.527], [7.396, 7.963, 21.711], [6.276, 2.716, 21.999], [7.715, 9.713, 23.526], [5.175, 0.989, 19.376], [9.303, 2.898, 16.095], [6.277, 9.713, 22.0], [6.085, 2.741, 19.975], [3.787, 10.04, 18.87], [1.026, 2.715, 21.996], [0.65, 7.824, 17.777], [8.863, 4.465, 23.099], [2.14, 0.964, 21.709], [7.351, 9.539, 17.759], [1.028, 6.215, 22.0], [3.86, 2.402, 18.748], [6.138, 8.895, 14.508], [4.871, 7.97, 21.518], [4.903, 2.714, 23.468], [8.61, 1.893, 14.783], [7.414, 9.539, 15.855], [1.981, 6.221, 18.336], [6.629, 1.006, 18.016], [8.244, 4.439, 11.77], [4.488, 9.312, 15.378], [5.531, 2.4, 14.089], [5.004, 4.612, 14.192], [2.659, 4.991, 14.596], [2.187, 6.678, 11.186], [10.5, 8.208, 15.168], [8.958, 9.979, 19.052], [7.038, 2.126, 15.648], [3.022, 4.788, 18.752], [5.336, 8.813, 12.405], [3.698, 6.816, 13.701], [7.147, 6.223, 17.931], [10.619, 4.029, 16.232], [0.658, 6.953, 16.082], [3.086, 8.547, 11.716]]}, "run_times": ["melt and quench of 2 cells with the learned potential PET-MAD, 64 runs (164 atoms): 2,429 to 6,359 s each on 4 vCPUs (AMD EPYC, Intel Xeon).", "r²SCAN relaxation in VASP, 128 runs (164 atoms): 1,006 to 4,947 s each on 16 vCPUs (AMD EPYC, Intel Xeon).", "HSE06 single point in VASP, 4 runs (164 atoms): 1,212 to 1,855 s each on 16 vCPUs (AMD EPYC)."]}